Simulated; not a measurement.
{"formula": "Y2GeTaN5", "space_group": "Cmc2_1", "property": "elastic stiffness", "method": {"name": "r²SCAN, from the stresses under small strains with the atoms relaxed, at 0 K", "program": "dft", "known_error": "In our tests of r²SCAN on semiconductors and insulators without moments, the bulk modulus was typically 6% from the measured one (167 crystals), and the shear modulus 4%, mostly too high (57)."}, "notes": ["The values leave out spin–orbit coupling."], "caution": "Some of these results are doubtful; see the notes after them.", "values": {"bulk_modulus_GPa": null, "shear_modulus_GPa": null, "young_modulus_GPa": null, "poisson_ratio": null, "elastically_stable": null, "elastic_constants_GPa": null, "density_g_per_cm3": 7.66}, "structure": {"cell": {"a": 3.16, "b": 13.604, "c": 10.119}, "sites": [["Y", "4a", 0, 0.1177, 0], ["Y", "4a", 0, 0.1297, 0.4322], ["Ge", "4a", 0, 0.4918, 0.2387], ["Ta", "4a", 0, 0.2249, 0.7072], ["N", "4a", 0, 0.0587, 0.6672], ["N", "4a", 0, 0.2854, 0.0694], ["N", "4a", 0, 0.2959, 0.342], ["N", "4a", 0, 0.3705, 0.7017], ["N", "4a", 0, 0.4998, 0.4209]], "relaxed_in": "r²SCAN", "starting_structure": "a calculated one from the Alexandria database"}, "ground_state": {"method": "r²SCAN", "program": "dft", "energy_above_hull_meV_per_atom": 0, "magnetic_order": "none"}, "notes_on_the_results": {"notes": ["A strain of about 1% moves atoms by up to 0.17 Å, too far for the stresses to be taken as linear in it, so there are no reliable elastic constants. The crystal is very soft along that motion, or unstable. Atoms of the site Ta move furthest, one of them roughly along a, under the strain ε₃ = +1%, ε₆ = −1.5% (x along a and y in the plane of a and b).", "A linear fit to the stresses all the same gives, in GPa, C₁₁ = 484, C₁₂ = 98.8, C₁₃ = 61.1, C₂₂ = 369, C₂₃ = 106, C₃₃ = 257, C₄₄ = 119, C₅₅ = 100, C₆₆ = 90.1 (atoms relaxed under strains of about 1%, x along a and y in the plane of a and b). Hill's mean of those gives a bulk modulus of 177 GPa and a shear modulus of 114 GPa. These numbers may be far off, and don't count as results.", "The remaining notes are on the crystal's structure and ground state.", "At its size, the gap in r²SCAN is typically 20 to 40% too narrow, by our tests, and can be under half the real one."]}, "run_times": {"this_property": ["r²SCAN relaxation in a fixed cell for the elastic constants, 6 runs (18 atoms, 240 k-points): from 48 s (6 steps) to 2.8 min (9 steps) on 16 vCPUs (AMD EPYC), summing to 10 min."]}}